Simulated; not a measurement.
{"material": "amorphous In₀.₈Si₀.₂O₁.₆ on Si", "family": "amorphous insulators on silicon, germanium and other cubic channels", "design": {"channel": "Si", "host": "In", "guest": "Si", "share": 0.2, "nitrogen": 0}, "what": "one cell of amorphous In₀.₈Si₀.₂O₁.₆", "formula": "In36O72Si9", "method": "Quenched from the melt with the learned potential PET-MAD, which also gave the vibrations, and relaxed with its cell in r²SCAN (our DFT code). The gap with vibrations is from one snapshot, so its difference from the gap at rest is noisy. A gap is at Γ. It passes over one filled level for every 20 anions, and up to as many empty ones that are spread over fewer than ten atoms. The optical permittivity is from r²SCAN in VASP.", "check_against_measurements": {"summary": "This method failed its check, against internal photoemission from one group on 12 channels and photoemission from seven groups on silicon. Between channels, a change in the insulator's conduction edge over the channel's valence edge was 0.68 eV off (root mean square), where 0.5 was allowed and predicting no change gives 0.70. A change of insulator was 0.69 eV off for electrons, against 0.64, and 0.87 for holes, against 0.92. Without silica, both were about twice as far off as predicting no change. Against internal photoemission, the conduction edges of insulators other than silica lay 0.5 eV too low on silicon, on average, and 0.5 eV too high on germanium. Barriers for holes were 0.7 eV too high on average, and Al₂O₃'s and HfO₂'s on silicon 0.9 to 2.3 eV too high. Nine of the alloy channels weren't compared, SiGe among them. The channel's gap, which the barrier for electrons subtracts, is unchecked, as are the density, the permittivity and the bonds.", "properties": {}}, "caveats": ["By our own rule, a cell is partly crystallised if its cations' strongest Bragg peak is over half a perfect crystal's. Glassy ones have 0.15 to 0.4 of it, and some lie between.", "The hybrid's gaps of these glasses can miss those of real films by about 2 eV either way. Silica's is 9.9 eV against a measured 8.9 (Afanas'ev and Stesmans, 2000)."], "quench_ps": 13.8, "partly_crystallised": false, "density_g_cm3": 5.47, "optical_permittivity_zz": 3.621, "gap_ev": {"r2scan": 1.876, "hse06": 2.893, "dielectric_dependent_pbe0": 3.867, "dielectric_dependent_pbe0_with_vibrations": 3.719}, "cations": {"In": {"anions_around": 5.306, "median_bond_angstrom": 2.142}, "Si": {"anions_around": 4.0, "median_bond_angstrom": 1.637}}, "largest_force_left_ev_angstrom": 0.053, "structure_from_learned_potential": {"lattice_angstrom": [[11.932, 0.0, 0.0], [0.0, 11.932, 0.0], [0.0, 0.0, 11.932]], "sites_fractional": [["O", 0.465, 0.6851, 0.2712], ["In", 0.6991, 0.5526, 0.2491], ["O", 0.9869, 0.1628, 0.5527], ["O", 0.8433, 0.5396, 0.7142], ["In", 0.3895, 0.8251, 0.1761], ["O", 0.6904, 0.1227, 0.2044], ["In", 0.6604, 0.0739, 0.6715], ["O", 0.7961, 0.1507, 0.9838], ["O", 0.6502, 0.8167, 0.8479], ["In", 0.612, 0.0035, 0.0976], ["O", 0.3871, 0.4165, 0.308], ["O", 0.748, 0.2131, 0.7424], ["O", 0.4795, 0.3036, 0.8223], ["O", 0.9241, 0.7305, 0.7698], ["O", 0.0995, 0.5863, 0.6435], ["O", 0.7558, 0.9012, 0.0639], ["O", 0.2713, 0.8264, 0.3177], ["O", 0.222, 0.2445, 0.349], ["In", 0.2083, 0.4237, 0.3331], ["In", 0.574, 0.4639, 0.9674], ["O", 0.4722, 0.0772, 0.0224], ["O", 0.0471, 0.9166, 0.5814], ["O", 0.6479, 0.7725, 0.4087], ["O", 0.4534, 0.8024, 0.5438], ["O", 0.5232, 0.9651, 0.6694], ["In", 0.7564, 0.3902, 0.7109], ["Si", 0.6643, 0.819, 0.2838], ["O", 0.6481, 0.5535, 0.4205], ["In", 0.6738, 0.747, 0.0064], ["In", 0.5077, 0.9281, 0.8655], ["O", 0.2106, 0.4211, 0.5162], ["In", 0.6336, 0.0693, 0.3686], ["O", 0.4909, 0.5574, 0.7988], ["In", 0.0619, 0.1929, 0.3916], ["In", 0.6743, 0.3733, 0.4579], ["O", 0.6675, 0.6957, 0.6464], ["O", 0.3176, 0.9744, 0.5753], ["In", 0.9753, 0.4654, 0.5477], ["O", 0.2951, 0.2055, 0.0557], ["Si", 0.2637, 0.3247, 0.5976], ["O", 0.3094, 0.9996, 0.1545], ["O", 0.1747, 0.4347, 0.1626], ["O", 0.7832, 0.8897, 0.2847], ["In", 0.5997, 0.285, 0.2022], ["O", 0.183, 0.2176, 0.6212], ["In", 0.1881, 0.936, 0.4783], ["O", 0.1646, 0.7502, 0.4879], ["In", 0.3537, 0.3172, 0.935], ["O", 0.4198, 0.5832, 0.5747], ["In", 0.4621, 0.4226, 0.6902], ["In", 0.5051, 0.7055, 0.696], ["O", 0.8647, 0.5427, 0.2043], ["O", 0.5755, 0.2442, 0.3834], ["O", 0.0794, 0.7131, 0.2796], ["O", 0.4941, 0.0191, 0.4552], ["In", 0.1351, 0.4767, 0.788], ["In", 0.7619, 0.6728, 0.5047], ["O", 0.6149, 0.0621, 0.8464], ["O", 0.8102, 0.6264, 0.936], ["O", 0.7362, 0.3727, 0.2918], ["O", 0.0575, 0.6294, 0.0741], ["O", 0.5815, 0.4655, 0.1616], ["In", 0.4991, 0.6682, 0.4361], ["Si", 0.0509, 0.2215, 0.6615], ["O", 0.2339, 0.5998, 0.8699], ["O", 0.4101, 0.7935, 0.8137], ["O", 0.3259, 0.6732, 0.0928], ["Si", 0.1922, 0.722, 0.3531], ["O", 0.3861, 0.29, 0.5526], ["O", 0.8197, 0.9904, 0.7239], ["In", 0.889, 0.1558, 0.1304], ["In", 0.4225, 0.5381, 0.1835], ["In", 0.2484, 0.592, 0.5534], ["O", 0.9365, 0.9897, 0.1666], ["O", 0.1073, 0.0243, 0.3539], ["O", 0.1821, 0.3747, 0.9305], ["O", 0.0666, 0.1381, 0.0953], ["O", 0.5514, 0.6287, 0.0076], ["O", 0.2834, 0.3966, 0.7141], ["In", 0.6347, 0.2267, 0.8968], ["In", 0.0063, 0.7432, 0.5974], ["In", 0.3953, 0.6548, 0.922], ["Si", 0.3781, 0.1132, 0.1152], ["O", 0.1272, 0.8425, 0.1067], ["O", 0.3872, 0.4709, 0.0159], ["O", 0.9155, 0.7727, 0.1434], ["Si", 0.447, 0.9412, 0.5554], ["O", 0.9892, 0.5293, 0.8764], ["O", 0.9254, 0.6223, 0.4906], ["O", 0.8431, 0.8243, 0.5645], ["O", 0.5146, 0.8587, 0.039], ["O", 0.9219, 0.2097, 0.2918], ["O", 0.8248, 0.3777, 0.5442], ["O", 0.4448, 0.1684, 0.2223], ["In", 0.3967, 0.2486, 0.3777], ["In", 0.896, 0.9987, 0.5581], ["In", 0.1256, 0.2925, 0.074], ["In", 0.9105, 0.3844, 0.2686], ["O", 0.0337, 0.3924, 0.3913], ["O", 0.0277, 0.3567, 0.6806], ["O", 0.6093, 0.3876, 0.6169], ["O", 0.7384, 0.0654, 0.5106], ["O", 0.5557, 0.2936, 0.0344], ["O", 0.682, 0.7198, 0.1913], ["O", 0.2493, 0.5991, 0.369], ["In", 0.8697, 0.1183, 0.8347], ["In", 0.1272, 0.9976, 0.1794], ["O", 0.57, 0.9147, 0.2538], ["O", 0.95, 0.351, 0.0926], ["In", 0.7716, 0.8167, 0.7288], ["Si", 0.8503, 0.8889, 0.164], ["In", 0.9184, 0.5207, 0.0415], ["In", 0.2066, 0.5468, 0.0324], ["Si", 0.8892, 0.6074, 0.8218], ["Si", 0.0487, 0.7426, 0.1485], ["O", 0.7065, 0.3927, 0.881], ["O", 0.0231, 0.1551, 0.7748]]}, "structure_after_r2scan": {"lattice_angstrom": [[11.852, 0.157, 0.048], [0.157, 11.928, 0.123], [0.048, 0.123, 11.895]], "sites_fractional": [["O", 0.4662, 0.7021, 0.2659], ["In", 0.7064, 0.5561, 0.2552], ["O", 0.9934, 0.1571, 0.5564], ["O", 0.8307, 0.5425, 0.7176], ["In", 0.3756, 0.8298, 0.1673], ["O", 0.6934, 0.1355, 0.1976], ["In", 0.6604, 0.0765, 0.6725], ["O", 0.7885, 0.1512, 0.9805], ["O", 0.6501, 0.8225, 0.8515], ["In", 0.6101, 0.016, 0.098], ["O", 0.4167, 0.413, 0.2727], ["O", 0.7482, 0.2119, 0.7419], ["O", 0.4722, 0.2971, 0.8251], ["O", 0.9231, 0.724, 0.7728], ["O", 0.0974, 0.5733, 0.6397], ["O", 0.7528, 0.9048, 0.0665], ["O", 0.2668, 0.8214, 0.3204], ["O", 0.2392, 0.2277, 0.359], ["In", 0.2438, 0.4032, 0.3208], ["In", 0.5812, 0.4792, 0.9634], ["O", 0.4638, 0.0882, 0.0263], ["O", 0.0536, 0.9042, 0.5784], ["O", 0.647, 0.7773, 0.4114], ["O", 0.4468, 0.815, 0.5403], ["O", 0.5154, 0.9764, 0.6663], ["In", 0.7593, 0.3872, 0.7095], ["Si", 0.668, 0.8254, 0.2865], ["O", 0.6423, 0.5583, 0.4233], ["In", 0.6668, 0.7546, 0.0128], ["In", 0.5048, 0.9316, 0.8648], ["O", 0.2249, 0.4094, 0.5003], ["In", 0.6545, 0.0769, 0.3622], ["O", 0.4897, 0.5619, 0.801], ["In", 0.0685, 0.192, 0.3938], ["In", 0.6666, 0.3741, 0.4605], ["O", 0.6611, 0.706, 0.6473], ["O", 0.3166, 0.9999, 0.5413], ["In", 0.9776, 0.4574, 0.541], ["O", 0.2883, 0.212, 0.0787], ["Si", 0.2707, 0.3179, 0.5952], ["O", 0.3021, 0.9991, 0.1583], ["O", 0.1665, 0.4266, 0.1665], ["O", 0.7911, 0.8869, 0.2887], ["In", 0.5673, 0.307, 0.2144], ["O", 0.1866, 0.2176, 0.6286], ["In", 0.1884, 0.9214, 0.4661], ["O", 0.1647, 0.7323, 0.4838], ["In", 0.3696, 0.3152, 0.9621], ["O", 0.4201, 0.5915, 0.5729], ["In", 0.4619, 0.4233, 0.7013], ["In", 0.4972, 0.7096, 0.6923], ["O", 0.8745, 0.5441, 0.2153], ["O", 0.5742, 0.2415, 0.389], ["O", 0.0857, 0.7012, 0.2734], ["O", 0.5051, 0.0302, 0.4523], ["In", 0.1338, 0.4736, 0.7907], ["In", 0.759, 0.6711, 0.5097], ["O", 0.6083, 0.0662, 0.8465], ["O", 0.8031, 0.6239, 0.9411], ["O", 0.7308, 0.3761, 0.2963], ["O", 0.0597, 0.6313, 0.0661], ["O", 0.601, 0.4814, 0.1467], ["In", 0.4958, 0.6789, 0.4324], ["Si", 0.0526, 0.217, 0.6651], ["O", 0.2268, 0.6005, 0.8688], ["O", 0.4054, 0.802, 0.8106], ["O", 0.3173, 0.6802, 0.0902], ["Si", 0.1965, 0.7085, 0.3491], ["O", 0.3935, 0.2702, 0.5616], ["O", 0.821, 0.988, 0.7255], ["In", 0.8768, 0.1621, 0.1303], ["In", 0.4385, 0.5593, 0.1713], ["In", 0.2494, 0.5752, 0.5495], ["O", 0.9314, 0.993, 0.1629], ["O", 0.1039, 0.0228, 0.3495], ["O", 0.1896, 0.3739, 0.9327], ["O", 0.0556, 0.1371, 0.078], ["O", 0.5397, 0.6423, 0.0068], ["O", 0.2834, 0.4072, 0.6994], ["In", 0.6304, 0.2294, 0.9012], ["In", 0.0057, 0.7328, 0.5961], ["In", 0.3835, 0.6611, 0.917], ["Si", 0.3729, 0.1126, 0.1274], ["O", 0.1309, 0.8434, 0.1074], ["O", 0.3874, 0.4805, 0.0153], ["O", 0.9197, 0.7747, 0.141], ["Si", 0.446, 0.952, 0.5503], ["O", 0.9819, 0.5194, 0.8781], ["O", 0.923, 0.6174, 0.4891], ["O", 0.8448, 0.8214, 0.5664], ["O", 0.5108, 0.8704, 0.0417], ["O", 0.9262, 0.2045, 0.2912], ["O", 0.8223, 0.3802, 0.5411], ["O", 0.4451, 0.1537, 0.2345], ["In", 0.4025, 0.1771, 0.4114], ["In", 0.9027, 0.9944, 0.5606], ["In", 0.1159, 0.2913, 0.0694], ["In", 0.9092, 0.3791, 0.2752], ["O", 0.0395, 0.3781, 0.3924], ["O", 0.0226, 0.3515, 0.6826], ["O", 0.607, 0.3901, 0.6212], ["O", 0.744, 0.0637, 0.5121], ["O", 0.5439, 0.3031, 0.0386], ["O", 0.6843, 0.7251, 0.195], ["O", 0.2643, 0.5884, 0.3606], ["In", 0.8696, 0.1136, 0.8359], ["In", 0.1156, 0.001, 0.1737], ["O", 0.5811, 0.9296, 0.2573], ["O", 0.9408, 0.3512, 0.094], ["In", 0.7713, 0.8156, 0.7308], ["Si", 0.8507, 0.8899, 0.163], ["In", 0.9189, 0.5248, 0.0489], ["In", 0.2087, 0.539, 0.0347], ["Si", 0.8821, 0.6025, 0.8249], ["Si", 0.0535, 0.7409, 0.1445], ["O", 0.7022, 0.3912, 0.8785], ["O", 0.0256, 0.1475, 0.7785]]}, "run_times": ["r²SCAN and HSE06 on the channel's crystal in our DFT code (8 atoms): 26 s on 16 vCPUs (Intel Xeon).", "melt, quench and vibrations of the glass with PET-MAD, 6 runs (117 atoms): 1,659 to 2,165 s each on 4 vCPUs (AMD EPYC).", "r²SCAN relaxation of the glass in our DFT code, 6 runs (117 atoms): 215 to 881 s each on 16 vCPUs (AMD EPYC, Intel Xeon).", "levels of the glass in our DFT code, once with HSE06 and twice with dielectric-dependent PBE0, 6 runs (117 atoms): 331 to 595 s each on 16 vCPUs (AMD EPYC, Intel Xeon).", "melt and quench of the insulator on the channel with PET-MAD, 10 runs (234 atoms): 634 to 1,646 s each on 16 vCPUs (Intel Xeon).", "r²SCAN relaxation of the stack in our DFT code, 10 runs (234 atoms): 131 to 443 s each on 16 vCPUs (AMD EPYC, Intel Xeon)."]}